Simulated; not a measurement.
{"formula": "SrBi2Se4", "space_group": "R-3m", "property": "electric field gradients and quadrupole couplings", "method": {"name": "r²SCAN+rVV10", "program": "our DFT code", "known_error": "In our tests on 74 crystals, 83 quadrupole couplings of various elements lay typically 10% from the measured ones, and within 25% four times in five, though small ones can be far off."}, "notes": ["The gradients are for atoms at rest. Vzz is the tensor's principal value of largest size. A coupling is the size of eQVzz/h, for the isotope's tabulated quadrupole moment Q (Stone, IAEA, INDC(NDS)-0833, 2021, and for Bi arXiv:2503.19488). A site's number counts its element's sites in the structure's order. The gradients are calculated with harder PAW data than usual, which can change the gradients at elements other than Bi by about a tenth.", "Spin–orbit coupling is left out, which can move the gradients at and beside Bi. In our tests it moved some heavy elements' by next to nothing, and Bi's in Bi₂Se₃ by over half.", "The remaining notes are on the crystal's structure and ground state.", "The ground state's two gaps alone don't show whether spin–orbit coupling has inverted the bands.", "Without spin–orbit coupling, the gap in r²SCAN+rVV10 of a compound of Pb, Bi or Po can be far wider than the real one, as it is in PbTe and Bi₂Te₃.", "With spin–orbit coupling a gap in r²SCAN+rVV10 is usually too narrow, unless the bands are inverted, so it needn't be nearer the real one than the gap without."], "values": {"sites": {"Sr": {"Vzz_1e21_V_per_m2": -1.57, "asymmetry": 0.0, "isotope": "87Sr", "quadrupole_coupling_size_MHz": 11.6, "highest_NQR_line_MHz": 1.93}, "Bi": {"Vzz_1e21_V_per_m2": 3.61, "asymmetry": 0.0, "Vzz_axis": "along c", "isotope": "209Bi", "quadrupole_coupling_size_MHz": 36.8, "highest_NQR_line_MHz": 6.14}, "Se1": {"Vzz_1e21_V_per_m2": -6.54, "asymmetry": 0.0}, "Se2": {"Vzz_1e21_V_per_m2": 4.73, "asymmetry": 0.0}}}, "structure": {"cell": {"a": 4.225, "c": 40.089}, "sites": [["Sr", "3a", 0, 0, 0], ["Bi", "6c", 0, 0, 0.4279], ["Se", "6c", 0, 0, 0.132], ["Se", "6c", 0, 0, 0.287]], "relaxed_in": "r²SCAN+rVV10", "starting_structure": "a calculated one, made by putting other elements into a structure from the Materials Project or the Crystallography Open Database and relaxing it with the learned potential PET-OMat"}, "ground_state": {"method": "r²SCAN+rVV10", "program": "our DFT code", "energy_above_hull_meV_per_atom": 37, "magnetic_order": "none"}, "repeats": [{"of": "a calculation of field gradients", "report": ["Electric field gradients at Bi, by VASP in r²SCAN+rVV10, for the crystal at rest. Vzz is the tensor's principal value of largest size, in 10²¹ V/m², and η its asymmetry. C_Q is the size of eQVzz/h, for ²⁰⁹Bi, which has spin 9/2 and Q = −422 mb. Every atom is held where it was in our DFT code's calculation of the field gradients.", "Bi: Vzz = +3.01 along c and η = 0, so ²⁰⁹Bi has C_Q = 30.7 MHz and its highest NQR line at 5.12 MHz.", "Vzz at other sites: Sr −1.62, Se1 −6.36, Se2 +4.62.", "Spin–orbit coupling is left out, which can move the gradients at and beside Bi.", "In our tests in r²SCAN, gradients of over 10²¹ V/m² differed between the two codes by 2.5% in the median, and by 14% or more at one site in ten. At Bi, our DFT code's come from harder PAW data than its usual ones.", "The number of sites follows from the structure, which the repeat holds, so it isn't checked."]}], "notes_on_the_results": {"notes": ["By Löwdin's projections, Bi's p orbital along the axis of Vzz holds 0.75 electrons, and the two across it 0.77 each on average. These counts move charge from anions to cations, so they compare only between sites with like neighbours, and to about 0.03 electron. In our tests an imbalance of under 0.2 electron followed the gradient poorly."]}, "run_times": {"this_property": ["Our DFT code, r²SCAN+rVV10 single point with electric field gradients (7 atoms, 196 k-points, 800 eV cutoff): 48 s on 4 vCPUs (AMD EPYC).", "Our DFT code, r²SCAN+rVV10 single point (7 atoms, 196 k-points): 20 s on 4 vCPUs (AMD EPYC).", "Together these used 4.5 vCPU-minutes."]}}